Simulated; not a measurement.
{"formula": "SrGaZr2N4", "space_group": "Cmcm", "property": "Bader charges", "method": {"name": "r²SCAN, with Bader's analysis of the density", "program": "our DFT code", "known_error": "In our tests on over 100 crystals, our DFT code's and VASP's mean charges of an element differed by 0.01 e in the median, and by about 0.3 e at most, in perchlorates, where our DFT code's match a calculation with all the electrons."}, "notes": ["Sites are numbered by element in the order of the structure's list, and are given only where an element's atoms differ by 0.05 e or more.", "A Bader charge is not an oxidation state: in a salt it's usually smaller, and in an alloy it also counts how the atoms share the space.", "Our own script averages the atoms' charges, and gives any maximum of the density on a bond between two like atoms of a non-metal or metalloid to those atoms.", "Electrons between the atoms, as in an electride, count as an atom's unless the density has a maximum there."], "values": {"mean_charges_e": {"Sr": 1.49, "Ga": 1.5, "Zr": 2.16, "N": -1.82}, "charges_of_unlike_sites_e": {"N1": -1.88, "N2": -1.8, "N3": -1.81}, "mean_basin_volumes_Å3": {"Sr": 16.0, "Ga": 8.7, "Zr": 11.7, "N": 14.5}}, "structure": {"cell": {"a": 3.297, "b": 11.336, "c": 11.366}, "sites": [["Sr", "4c", 0, 0.0981, 0.25], ["Ga", "4c", 0, 0.8285, 0.25], ["Zr", "8f", 0, 0.3709, 0.0397], ["N", "4a", 0, 0, 0], ["N", "4c", 0, 0.4203, 0.25], ["N", "8f", 0, 0.2659, 0.611]], "relaxed_in": "r²SCAN", "starting_structure": "a calculated one from the Alexandria database"}, "ground_state": {"method": "r²SCAN", "program": "our DFT code", "energy_above_hull_meV_per_atom": 75, "magnetic_order": "none"}, "run_times": {"this_property": ["Our DFT code, r²SCAN single point with Bader charges (16 atoms, 450 k-points): 11 s on 16 vCPUs (AMD EPYC)."]}}